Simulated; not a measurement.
{"series": "added HX (0.9 per nm², or 1/2 for each (1×1) cell of the unreconstructed face), on bare 4H-SiC(11-20)", "what_changes": "the halogen X", "about": "These values are gathered from the members' own records, and the series may have further members that aren't given here. A pair of members is compared in the methods that have both. The methods disagree on it if two put it in opposite orders, each by more than any stated margin, and it's otherwise too close to tell if one is within that margin. Signs are counted likewise. A percentage is null where the mean size is within the margin. Agreement between methods doesn't show that they're right.", "quantities": [{"quantity": "the mean energy of HX(g) → HX(surface, split or whole), in eV", "methods_and_checks": ["r²SCAN+rVV10, on the lowest structures that a search on learned potentials and DFT's relaxations found. A mean or a change counts from the starting surface. RPBE, rev-vdW-DF2 and HSE06 are single points on the r²SCAN+rVV10 structures and lattice, and of those only rev-vdW-DF2 has dispersion. The cell keeps the untreated lattice, so a modified layer can be strained. Energies have no zero-point, thermal or spin–orbit terms, and none is a barrier. Against measurements, r²SCAN+rVV10 overbound atoms on metals by a mean 12% of their bonds (28% for halogens), where RPBE erred by 5%, and its shifts of levels were off by 38%. Both missed our marks. No binding energy was checked on a semiconductor."], "members": [{"member": "F", "note": "The added atoms lie on the surface, and break none of its back bonds. Still whole: 0 of the 1 HF.", "r²SCAN+rVV10": -3.94, "RPBE": -3.29, "rev-vdW-DF2": -3.68, "HSE06": -3.71}, {"member": "Cl", "note": "The added atoms lie on the surface, and break none of its back bonds. Still whole: 0 of the 1 HCl.", "r²SCAN+rVV10": -3.45, "RPBE": -2.76, "rev-vdW-DF2": -3.26, "HSE06": -3.21}, {"member": "Br", "note": "The added atoms lie on the surface, and break none of its back bonds. Still whole: 0 of the 1 HBr.", "r²SCAN+rVV10": -3.42, "RPBE": -2.71, "rev-vdW-DF2": -3.23, "HSE06": -3.17}], "agreement": {"margin": 0.03, "all methods": {"on_each_member's_sign": {"agree": 3, "disagree": 0}, "on_each_pair's_order": {"agree": 2, "disagree": 0, "too_close_to_tell": 1}}, "RPBE against r²SCAN+rVV10": {"on_each_member's_sign": {"agree": 3, "disagree": 0}, "on_each_pair's_order": {"agree": 2, "disagree": 0, "too_close_to_tell": 1}, "mean_difference": 0.683, "mean_absolute_difference_as_percent_of_the_mean_size": 19.0, "mean_absolute_difference_in_changes_between_members_as_percent_of_their_mean_size": 11.5}, "rev-vdW-DF2 against r²SCAN+rVV10": {"on_each_member's_sign": {"agree": 3, "disagree": 0}, "on_each_pair's_order": {"agree": 2, "disagree": 0, "too_close_to_tell": 1}, "mean_difference": 0.213, "mean_absolute_difference_as_percent_of_the_mean_size": 5.9, "mean_absolute_difference_in_changes_between_members_as_percent_of_their_mean_size": 13.5}, "HSE06 against r²SCAN+rVV10": {"on_each_member's_sign": {"agree": 3, "disagree": 0}, "on_each_pair's_order": {"agree": 2, "disagree": 0, "too_close_to_tell": 1}, "mean_difference": 0.24, "mean_absolute_difference_as_percent_of_the_mean_size": 6.7, "mean_absolute_difference_in_changes_between_members_as_percent_of_their_mean_size": 3.8}}}, {"quantity": "the rise of the vacuum level over the slab's inside, in eV", "methods_and_checks": ["r²SCAN+rVV10, on the lowest structures that a search on learned potentials and DFT's relaxations found. A mean or a change counts from the starting surface. RPBE, rev-vdW-DF2 and HSE06 are single points on the r²SCAN+rVV10 structures and lattice, and of those only rev-vdW-DF2 has dispersion. The cell keeps the untreated lattice, so a modified layer can be strained. Energies have no zero-point, thermal or spin–orbit terms, and none is a barrier. Against measurements, r²SCAN+rVV10 overbound atoms on metals by a mean 12% of their bonds (28% for halogens), where RPBE erred by 5%, and its shifts of levels were off by 38%. Both missed our marks. No binding energy was checked on a semiconductor."], "members": [{"member": "F", "r²SCAN+rVV10": 0.04, "RPBE": 0.05, "rev-vdW-DF2": 0.04, "HSE06": 0.06}, {"member": "Cl", "r²SCAN+rVV10": 0.07, "RPBE": 0.08, "rev-vdW-DF2": 0.06, "HSE06": 0.09}, {"member": "Br", "r²SCAN+rVV10": 0.1, "RPBE": 0.1, "rev-vdW-DF2": 0.08, "HSE06": 0.12}], "agreement": {"margin": 0.03, "all methods": {"on_each_member's_sign": {"agree": 3, "disagree": 0}, "on_each_pair's_order": {"agree": 1, "disagree": 0, "too_close_to_tell": 2}}, "RPBE against r²SCAN+rVV10": {"on_each_member's_sign": {"agree": 3, "disagree": 0}, "on_each_pair's_order": {"agree": 1, "disagree": 0, "too_close_to_tell": 2}, "mean_difference": 0.00667, "mean_absolute_difference_as_percent_of_the_mean_size": 9.5, "mean_absolute_difference_in_changes_between_members_as_percent_of_their_mean_size": 16.7}, "rev-vdW-DF2 against r²SCAN+rVV10": {"on_each_member's_sign": {"agree": 3, "disagree": 0}, "on_each_pair's_order": {"agree": 1, "disagree": 0, "too_close_to_tell": 2}, "mean_difference": -0.01, "mean_absolute_difference_as_percent_of_the_mean_size": 14.3, "mean_absolute_difference_in_changes_between_members_as_percent_of_their_mean_size": 33.3}, "HSE06 against r²SCAN+rVV10": {"on_each_member's_sign": {"agree": 3, "disagree": 0}, "on_each_pair's_order": {"agree": 1, "disagree": 0, "too_close_to_tell": 2}, "mean_difference": 0.02, "mean_absolute_difference_as_percent_of_the_mean_size": 28.6, "mean_absolute_difference_in_changes_between_members_as_percent_of_their_mean_size": 0.0}}}, {"quantity": "the energy to take off SiX(g), in eV", "methods_and_checks": ["r²SCAN+rVV10. Each value is one local removal from the lowest structure that a search found, with ligands from within 5 Å. What stays behind was only relaxed, so a value is an upper bound, and can jump by several eV between members with the atom that was within reach and how well its hole heals. All the methods share those structures, so their agreement doesn't make such a jump a trend in etching. None has been checked against a measurement. RPBE, rev-vdW-DF2 and HSE06 are single points on the r²SCAN+rVV10 structures and lattice, and of those only rev-vdW-DF2 has dispersion. The cell keeps the untreated lattice, so a modified layer can be strained. Energies have no zero-point, thermal or spin–orbit terms, and none is a barrier."], "members": [{"member": "F", "note": "Bonds cut: 3 C–Si and 1 Si–F. It had none of its 1 ligand, and took 1 from other atoms.", "r²SCAN+rVV10": 7.19, "RPBE": 5.56, "rev-vdW-DF2": 6.26, "HSE06": 6.9}, {"member": "Cl", "note": "Bonds cut: 3 C–Si and 1 Si–Cl. It had none of its 1 ligand, and took 1 from other atoms.", "r²SCAN+rVV10": 6.92, "RPBE": 5.2, "rev-vdW-DF2": 6.06, "HSE06": 6.59}, {"member": "Br", "note": "Bonds cut: 3 C–Si and 1 Si–Br. It had none of its 1 ligand, and took 1 from other atoms.", "r²SCAN+rVV10": 6.83, "RPBE": 5.09, "rev-vdW-DF2": 5.99, "HSE06": 6.49}], "agreement": {"margin": 0.03, "all methods": {"on_each_member's_sign": {"agree": 3, "disagree": 0}, "on_each_pair's_order": {"agree": 3, "disagree": 0}}, "RPBE against r²SCAN+rVV10": {"on_each_member's_sign": {"agree": 3, "disagree": 0}, "on_each_pair's_order": {"agree": 3, "disagree": 0}, "mean_difference": -1.7, "mean_absolute_difference_as_percent_of_the_mean_size": 24.3, "mean_absolute_difference_in_changes_between_members_as_percent_of_their_mean_size": 30.6}, "rev-vdW-DF2 against r²SCAN+rVV10": {"on_each_member's_sign": {"agree": 3, "disagree": 0}, "on_each_pair's_order": {"agree": 3, "disagree": 0}, "mean_difference": -0.877, "mean_absolute_difference_as_percent_of_the_mean_size": 12.6, "mean_absolute_difference_in_changes_between_members_as_percent_of_their_mean_size": 25.0}, "HSE06 against r²SCAN+rVV10": {"on_each_member's_sign": {"agree": 3, "disagree": 0}, "on_each_pair's_order": {"agree": 3, "disagree": 0}, "mean_difference": -0.32, "mean_absolute_difference_as_percent_of_the_mean_size": 4.6, "mean_absolute_difference_in_changes_between_members_as_percent_of_their_mean_size": 13.9}}}]}